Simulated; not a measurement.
{"formula": "FeAs2", "space_group": "Pnnm", "property": "point defect", "of": {"defect": "Se on As's site"}, "method": {"name": "HSE06 supercell at one k-point, with the atoms held where r²SCAN left them after a search in PBEsol, and corrected for its size", "program": "VASP 6.6.1, with our DFT code for the band gap and the permittivities, and pydefect 0.10.1 for the correction"}, "notes": ["Charges from +1 to −1 were calculated, in a supercell of 48 atoms whose images lie 9.8 Å apart. There, at one mean-value k-point, away from Γ, VASP relaxed eleven defect structures with PBEsol, and then, with r²SCAN, the best at each charge that the defect held. A relaxation stops, often at its first step in the second functional, once it is predicted to gain under 4 meV more in the first or 8 meV in the second, and that gain is counted. One that runs out of steps may have up to 50 meV left. The size correction (after Kumagai and Oba) uses a static permittivity of 31 to 42 by axis.", "HSE06 may make the gap of a non-magnetic compound of Fe far too wide, as it does pyrite's by over 1 eV, so levels may lie nearer one edge or both than is given."], "caution": "Some of these results are doubtful; see the notes after them.", "values": {"host_band_gap_eV": 1.31, "stable_charges": null, "transition_levels": null}, "structure": {"cell": {"a": 5.25, "b": 5.966, "c": 2.873}, "sites": [["Fe", "2a", 0, 0, 0], ["As", "4g", 0.1787, 0.363, 0]], "relaxed_in": "r²SCAN", "starting_structure": "a measured one from the Crystallography Open Database"}, "ground_state": {"method": "r²SCAN", "program": "our DFT code", "energy_above_hull_meV_per_atom": 0, "magnetic_order": "none"}, "notes_on_the_results": {"notes": ["VASP then ran HSE06 on three of the defect's structures and on the perfect cell, with the atoms held. Those are the states that were stable in r²SCAN or might become so, and the hybrid hasn't tested any other charge. The valence-band top is the perfect cell's highest level, moved by r²SCAN's step from its k-point to the true top, and the gap of 1.3 eV is HSE06's by our DFT code.", "The defect seems to be neutral at every Fermi level, with no level found in the gap. No positive state was found to be stable in the gap. No negative state was found to be stable in the gap.", "Counting from the valence-band top, the study from r²SCAN's energies, in the same gap, has (+1/0) at 0.63 eV.", "At a charge of 0, with one unpaired electron, it has 3 Fe at 2.34 to 2.40 Å and 3 As at 2.55 to 2.92 Å, where As had 3 Fe at 2.36 Å and 3 As at 2.49 to 2.87 Å.", "At a charge of 0 the host's own atoms have taken moments in the hybrid, which the runs without spin lack. That can make it far too stable, so these levels and energies can't be trusted.", "In our runs such a defect very seldom keeps an odd electron at every Fermi level, so another stable charge and its level may well have been missed. Only the nearest neighbours are listed, so longer bonds may be left out.", "The remaining notes are on the crystal's structure and ground state.", "At its size, the gap in r²SCAN is typically 20 to 40% too narrow, by our tests, and can be under half the real one."], "on_the_method": {"known_error": "Twenty donors' levels were 0.13 eV from measured ones on average, but the eight deeper than 0.1 eV were 0.3 off and the worst 1.2."}}, "run_times": {"this_property": ["Our DFT code, r²SCAN single point (6 atoms, 108 k-points): 5 s on 4 vCPUs (AMD EPYC).", "Our DFT code, HSE06 single point with band energies (6 atoms, 250 k-points, bands at 5 k-points): 1.9 min on 16 vCPUs (AMD EPYC).", "Our DFT code, r²SCAN single point with band energies (6 atoms, 250 k-points, bands at 4 k-points): 8 s on 4 vCPUs (AMD EPYC).", "Our DFT code, r²SCAN DFPT Γ-point phonons, permittivity and Born charges with their ground state (6 atoms, 440 k-points, further k-points of its own for the field's response): 33 s on 16 vCPUs (AMD EPYC).", "pydefect, finite-size charge corrections, 22 runs: 1 to 3 s each on 4 vCPUs (AMD EPYC), summing to 49 s.", "Its runs, timed or not, include those on the perfect crystal, and the semilocal search for the defect's structures."]}}